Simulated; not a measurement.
{"formula": "ScZrGa3", "space_group": "Cmcm", "property": "plasma frequency and Fermi velocity", "method": {"name": "r²SCAN", "program": "The DFT code and BoltzTraP2 26.3.1", "known_error": "In our tests on 28 metals, its plasma frequencies missed the measured ones by 13% in the median and were mostly too high, most of all in the magnets Fe and FeSn, at 1.7 and 2.6 times the measured."}, "notes": ["BoltzTraP2 interpolated the bands from 527 irreducible k-points. The sums over the Fermi surface are at 300 K, without spin–orbit coupling. The plasma frequency is Drude's, unscreened. All electrons are taken to have one mean free path λ, which isn't calculated. Correlations that make electrons heavier are left out."], "values": {"plasma_frequency_eV": 4.18, "rms_fermi_velocity_1e5_m_per_s": 5.17, "resistivity_times_mean_free_path_1e-16_ohm_m2": 15.3, "lowest_plasma_frequency_eV": 2.79, "highest_plasma_frequency_eV": 5.77, "resistivity_times_mean_free_path_along_best_axis_1e-16_ohm_m2": 8.48, "resistivity_times_mean_free_path_along_worst_axis_1e-16_ohm_m2": 30.5}, "structure": {"cell": {"a": 3.421, "b": 25.492, "c": 4.176}, "sites": [["Sc", "4c", 0, 0.0738, 0.25], ["Zr", "4c", 0, 0.7879, 0.25], ["Ga", "4c", 0, 0.38, 0.25], ["Ga", "4c", 0, 0.4756, 0.25], ["Ga", "4c", 0, 0.6759, 0.25]], "relaxed_in": "r²SCAN", "starting_structure": "a calculated one from the Alexandria database"}, "ground_state": {"method": "r²SCAN", "program": "dft", "energy_above_hull_meV_per_atom": 46, "magnetic_order": "none"}, "notes_on_the_results": {"notes": ["The plasma frequency is 5.77 eV along a, 3.35 along c and 2.79 along b, with a root mean square of 4.18. On their own k-mesh, these sums have 0.45 states per eV and atom at the Fermi level.", "The resistivity times λ is 8.48 × 10⁻¹⁶ Ω m² along a, 22.0 along c and 30.5 along b, with a harmonic mean of 15.3."]}, "run_times": {"this_property": ["r²SCAN single point with band energies, 5 runs (10 atoms, 384 k-points): from 8 s (bands at 96 k-points) to 21 s (bands at 320 k-points) on 16 vCPUs (AMD EPYC), summing to 71 s.", "BoltzTraP2, band interpolation and Boltzmann transport, 3 runs (10 atoms, 8 bands): from 4 s (96 irreducible k-points) to 5 s (527 irreducible k-points) on 4 vCPUs (AMD EPYC), summing to 13 s.", "Together these used 20 vCPU-minutes."]}}